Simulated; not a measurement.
{"formula": "KSn2I5", "space_group": "I4/mcm", "property": "Bader charges", "method": {"name": "r²SCAN+rVV10, with Bader's analysis of the density", "program": "our DFT code", "known_error": "In our tests on over 100 crystals, our DFT code's and VASP's mean charges of an element differed by 0.01 e in the median, and by about 0.3 e at most, in perchlorates, where our DFT code's match a calculation with all the electrons."}, "notes": ["A Bader charge is not an oxidation state: in a salt it's usually smaller, and in an alloy it also counts how the atoms share the space.", "Our own script averages the atoms' charges, and gives any maximum of the density on a bond between two like atoms of a non-metal or metalloid to those atoms.", "The values leave out spin–orbit coupling.", "The remaining notes are on the crystal's structure and ground state.", "The gap of a halide in r²SCAN+rVV10 is typically 25 to 35% too narrow, by our tests.", "With spin–orbit coupling a gap in r²SCAN+rVV10 is usually too narrow, so it needn't be nearer the real one than the gap without."], "values": {"mean_charges_e": {"K": 0.85, "Sn": 0.99, "I": -0.57}, "mean_basin_volumes_Å3": {"K": 23.0, "Sn": 25.4, "I": 45.6}}, "structure": {"cell": {"a": 8.832, "c": 15.467}, "sites": [["K", "4a", 0, 0, 0.25], ["Sn", "8h", 0.1759, 0.6759, 0], ["I", "4c", 0, 0, 0], ["I", "16l", 0.1588, 0.6588, 0.3603]], "relaxed_in": "r²SCAN+rVV10", "starting_structure": "a calculated one from the Materials Project"}, "ground_state": {"method": "r²SCAN+rVV10", "program": "our DFT code", "energy_above_hull_meV_per_atom": 4, "magnetic_order": "none"}, "run_times": {"this_property": ["Our DFT code, r²SCAN+rVV10 single point with Bader charges (16 atoms, 75 k-points): 66 s on 4 vCPUs (AMD EPYC)."]}}